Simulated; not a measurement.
{"formula": "Bi2PdO4", "space_group": "P4/ncc", "property": "Bader charges", "method": {"name": "r²SCAN, with Bader's analysis of the density", "program": "our DFT code", "known_error": "In our tests on over 100 crystals, our DFT code's and VASP's mean charges of an element differed by 0.01 e in the median, and by about 0.3 e at most, in perchlorates, where our DFT code's match a calculation with all the electrons."}, "notes": ["A Bader charge is not an oxidation state: in a salt it's usually smaller, and in an alloy it also counts how the atoms share the space.", "Our own script averages the atoms' charges, and gives any maximum of the density on a bond between two like atoms of a non-metal or metalloid to those atoms.", "The values leave out spin–orbit coupling."], "caution": "The crystal's structure or ground state is in some doubt; see the notes after the results.", "structure": {"origin_choice": 2, "cell": {"a": 8.654, "c": 5.948}, "sites": [["Bi", "8f", 0.0787, 0.9213, 0.25], ["Pd", "4c", 0.25, 0.25, 0.0811], ["O", "16g", 0.0432, 0.1406, 0.0879]], "relaxed_in": "r²SCAN", "starting_structure": "a measured one from the Crystallography Open Database"}, "values": {"mean_charges_e": {"Bi": 1.87, "Pd": 0.86, "O": -1.15}, "mean_basin_volumes_Å3": {"Bi": 21.7, "Pd": 14.9, "O": 13.2}}, "ground_state": {"method": "r²SCAN", "program": "our DFT code", "energy_above_hull_meV_per_atom": 0, "magnetic_order": "none"}, "notes_on_the_results": {"notes": ["The remaining notes are on the crystal's structure and ground state.", "The ground state's band edges weren't searched for again with spin–orbit coupling, so its gap with that may be too wide.", "In r²SCAN, a gap as narrow as this crystal's is often half the real one, or less."]}, "run_times": {"this_property": ["Our DFT code, r²SCAN single point with Bader charges (28 atoms, 90 k-points): 38 s on 4 vCPUs (AMD EPYC)."]}}